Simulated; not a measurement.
{"formula": "MnPd14In", "space_group": "P4/mmm", "property": "electric field gradients and quadrupole couplings", "method": {"name": "r²SCAN", "program": "our DFT code", "known_error": "In our tests on 74 crystals, none a known magnet or with a U, 83 quadrupole couplings lay typically 10% from the measured ones, but small ones can be far off, and in four salts with nearly degenerate d orbitals Fe's Mössbauer splittings were mostly 1.6 to 3 times too large."}, "notes": ["The gradients are for atoms at rest. Vzz is the tensor's principal value of largest size. A coupling is the size of eQVzz/h, for the isotope's tabulated quadrupole moment Q (Stone, IAEA, INDC(NDS)-0833, 2021). A site's number counts its element's sites in the structure's order.", "Spin–orbit coupling is left out, which can move the gradients at and beside In. In our tests it moved some heavy elements' by next to nothing, and Bi's in Bi₂Se₃ by over half.", "The gradients are those of the magnetic state, whose order, uneven filling of the orbitals or slight distortion can give a site a gradient or an asymmetry that the structure's symmetry forbids. Where it makes a site's atoms differ, the largest is given. An NQR line leaves out the hyperfine field of that order, which would split it.", "The remaining notes are on the crystal's structure and ground state.", "r²SCAN can give a metal moments that are too large, or that the real one lacks, and can choose the wrong order."], "caution": "Some of these results are doubtful; see the notes after them.", "values": {"sites": {"Mn": {"Vzz_1e21_V_per_m2": -0.5, "asymmetry": 0.0, "isotope": "55Mn", "quadrupole_coupling_size_MHz": 3.95, "highest_NQR_line_MHz": 1.19}, "Pd1": {"Vzz_1e21_V_per_m2": -3.11, "asymmetry": 0.0, "isotope": "105Pd", "quadrupole_coupling_size_MHz": 49.6, "highest_NQR_line_MHz": 14.9}, "Pd2": {"Vzz_1e21_V_per_m2": -3.8, "asymmetry": 0.0, "isotope": "105Pd", "quadrupole_coupling_size_MHz": 60.7, "highest_NQR_line_MHz": 18.2}, "Pd3": {"Vzz_1e21_V_per_m2": null}, "Pd4": {"Vzz_1e21_V_per_m2": -2.51, "asymmetry": 0.18, "isotope": "105Pd", "quadrupole_coupling_size_MHz": 40.1, "highest_NQR_line_MHz": 12.0}, "Pd5": {"Vzz_1e21_V_per_m2": 0.58, "asymmetry": 0.4, "isotope": "105Pd", "quadrupole_coupling_size_MHz": 9.24, "highest_NQR_line_MHz": 2.69}, "In": {"Vzz_1e21_V_per_m2": -0.65, "asymmetry": 0.0, "Vzz_axis": "along c", "isotope": "115In", "quadrupole_coupling_size_MHz": 12.1, "highest_NQR_line_MHz": 2.01}}}, "structure": {"cell": {"a": 5.562, "c": 7.85}, "sites": [["Mn", "1a", 0, 0, 0], ["Pd", "1b", 0, 0, 0.5], ["Pd", "1d", 0.5, 0.5, 0.5], ["Pd", "2e", 0, 0.5, 0.5], ["Pd", "2f", 0, 0.5, 0], ["Pd", "8r", 0.2479, 0.2479, 0.2494], ["In", "1c", 0.5, 0.5, 0]], "relaxed_in": "r²SCAN", "starting_structure": "a calculated one from the Alexandria database"}, "ground_state": {"method": "r²SCAN", "program": "our DFT code", "energy_above_hull_meV_per_atom": 9, "magnetic_order": "antiferromagnetic"}, "notes_on_the_results": {"notes": ["In 10²¹ V/m², Vzz comes out as +0.35 (asymmetry 0.84) at Pd3. That isn't given as a value, since it changes much with the k-points.", "At In, a coarser mesh of k-points changes the gradient by 9%.", "By Löwdin's projections, In's p orbital along the axis of Vzz holds 0.72 electrons, and the two across it 0.72 each on average. These counts move charge from anions to cations, so they compare only between sites with like neighbours, and to about 0.03 electron. In our tests an imbalance of under 0.2 electron followed the gradient poorly.", "The gradient at Pd1, Pd2, Pd4 and Pd5 is what is left of large parts that cancel. In our repeats of gradients over 0.3 × 10²¹ V/m² that passed our other checks, our DFT code's and VASP's sizes differed by over a quarter at 3 of 36 sites of Pd and 12 of 55 of Pt.", "At Mn, Pd1, Pd2, Pd4 and Pd5, a coarser mesh of k-points may change the gradient by up to a quarter, or by 0.04 × 10²¹ V/m² where it is small.", "Where the asymmetry is near 1, Vzz's sign and axis say little."]}, "run_times": {"this_property": ["Our DFT code, r²SCAN single point with electric field gradients, 2 runs (32 atoms, spin-polarised): 42 s (128 k-points) and 63 s (196 k-points) on 16 vCPUs (AMD EPYC).", "Our DFT code, r²SCAN single point (32 atoms, 324 k-points, spin-polarised): 3.5 min on 16 vCPUs (Intel Xeon).", "Together these used 83 vCPU-minutes."]}}